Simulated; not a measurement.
{"material": "amorphous Al₂O₃", "defect": "In in place of Al", "method": "These results are calculated by density functional theory, in the hybrid HSE06 unless a key names another functional. The film is modelled by 6 periodic cells, with no surface, which were chosen from 8 for a low energy and a wide gap. First the learned potential PET-MAD-S 1.6 quenched them from the melt at about 60 K/ps, with springs to keep hot anions from pairing. r²SCAN then aged each by keeping whichever of over 100 local disturbances lowered it, and r²SCAN+rVV10 relaxed it to zero stress. Plain r²SCAN then relaxed its atoms once more. Each site is a random Al atom of a cell. The film only relaxes about the defect, and isn't melted or annealed with it, so an impurity that was there during growth may be bonded otherwise. Our plane-wave PAW DFT code relaxed each charge at fixed volume and spin, first in r²SCAN (500 eV) from distorted starts and from the neighbouring charges' structures, and then in HSE06 (450 eV) from the best of those, at the k-point (¼, ¼, ¼), with Γ too for the band edges. Spin–orbit coupling and zero-point motion are left out. Charged cells have Kumagai and Oba's correction, and vertical levels that of Gake et al., both in our own code, with the film's dielectric constants from perturbation theory in r²SCAN, at Γ in one to three of its cells.", "known_error": "In our tests, mostly on vacancies, H and main-group guests in oxides and nitrides, a site's thermodynamic level in HSE06 moved by 0.05 eV in VASP at the same structures (root mean square), by 0.2 in a cell four times as large, and by 0.2 with 60% more starts, which moved a mean of six sites by 0.1. Most hardly moved, and a few by 1 eV or more. Those starts moved HSE06's vertical levels by 0.4 eV, and formation energies in both HSE06 and r²SCAN by 0.2, apart from two sites in Si₃N₄. Where we compared them, HSE06's gaps of such cells lay from about 1.5 eV under measured ones (SiO₂ and AlN) to about 1 over (Nb₂O₅), so whether a level near an edge is in a real film's gap isn't settled.", "check_against_measurements": "In HSE06, eleven vertical levels in amorphous oxides were 0.9 eV from measured absorption, photoemission and detrapping energies (root mean square), which misses our bar of 0.6, though an absorption also has the attraction that these leave out. The error in a change was 1.2 eV, against 2.1 for predicting none. HSE06's thermodynamic levels in two silicate glasses failed against redox potentials in melts: under 80% of pairs were in order, and changes were worse than predicting none. A melt compensates each charge and these cells don't, and the errors follow the defect's charge, by about 1 eV for each unit.", "definitions": "A level is the Fermi level at which two relaxed charges are equal in energy, whatever barrier lies between them. A vertical level keeps the atoms of its first charge, and has no attraction between electron and hole. Each method's edges are its own highest filled and lowest empty levels of the same cell with nothing added. They can be tail states, and they and the film's own traps can lie on the miscoordinated atoms that a fast quench leaves. U is the level at which a charge gains an electron less that at which it loses one. It is given only at sites where every carrier is on or beside the defect, and the spin on the In changes in both steps with no bond between anions made or broken, so its mean needn't be the difference of the mean levels. A carrier counts as spread if under about half of it lies in a sphere of 15 atoms' volume. So small a cell can't hold a shallow, hydrogen-like state. A state with no unpaired electron is spin-restricted. Each method has its own state of each charge, which is the lowest that it found, except that one with a spread carrier has to be 0.7 eV lower to count, and one with a carrier trapped elsewhere 0.5 eV. Charges that weren't tried can be lower, as the film itself can trap further carriers. A bond is any contact within 0.45 Å of the covalent radii's sum that no third atom bridges at over 80°. Formation energies have the Fermi level at the method's own valence edge, and exchange atoms with tetragonal In and fcc Al. They leave out what the glass itself gained, where undoing the defect shows a gain. If the In held all the change, its formal valence would be the charge plus 3. An atom's spin or share is that in its Voronoi cell.", "charges_tried": ["+1", "0", "−1", "−2"], "site": "3 of 6", "place_angstrom": [5.37, 5.02, 0.51], "bonds_of_the_Al_that_was_there_in_r2scan": "O at 1.76, O at 1.80, O at 1.80, O at 1.81 Å", "the_host_cells_atoms_by_number_of_bonds_in_r2scan": {"Al": {"4": 24, "5": 19, "6": 1}, "O": {"2": 4, "3": 59, "4": 3}}, "structure_before_relaxing_made_from_the_r2scan_host": {"lattice_angstrom": [[10.36, -0.039, 0.271], [-0.034, 10.699, -0.003], [0.277, 0.0, 10.578]], "positions_angstrom": {"Al1": [6.64, 3.49, 2.89], "Al2": [4.87, 0.6, 7.61], "Al3": [2.27, 4.06, 1.76], "Al4": [3.29, 3.56, 9.6], "Al5": [0.26, 8.84, 6.88], "Al6": [3.86, 2.22, 3.16], "Al7": [3.17, 7.87, 3.93], "Al8": [5.97, -0.2, 2.23], "Al9": [10.06, 8.43, 10.14], "Al10": [8.07, 2.17, 9.55], "Al11": [4.71, -0.04, 4.65], "Al12": [8.14, 10.13, 8.16], "Al13": [0.46, 6.26, 5.13], "Al14": [3.46, 5.35, 4.43], "Al15": [1.55, 4.8, 7.58], "Al16": [7.13, 4.72, 5.48], "Al17": [10.1, 0.79, 10.67], "Al18": [1.89, 7.46, 0.78], "Al19": [8.29, 7.27, 4.02], "Al20": [7.85, 9.95, 4.78], "Al21": [5.95, 6.98, 3.01], "Al22": [2.87, 0.37, 9.79], "Al23": [0.23, 5.87, 2.11], "Al24": [1.54, 1.74, 7.71], "Al25": [4.91, 2.13, 0.48], "Al26": [2.73, 7.64, 8.69], "Al27": [7.89, 6.03, 0.9], "Al28": [6.01, 8.45, 6.64], "Al29": [8.56, 1.35, 2.71], "Al30": [9.77, 3.57, 4.16], "Al31": [2.48, 9.98, 6.29], "Al32": [5.62, 10.11, 9.77], "Al33": [0.95, 1.42, 2.79], "Al34": [4.57, 7.96, 0.97], "Al35": [2.71, 10.08, 2.18], "Al36": [9.54, 3.67, 7.27], "Al37": [4.51, 5.61, 7.4], "Al38": [10.14, 9.27, 2.44], "Al39": [4.81, 3.06, 5.75], "Al40": [7.15, 7.49, 9.43], "Al41": [9.93, 0.85, 5.75], "Al42": [10.46, 4.06, 10.46], "Al43": [6.22, 3.58, 8.28], "O44": [9.73, 6.1, 3.99], "O45": [8.01, 3.18, 8.09], "O46": [0.76, 10.31, 5.93], "O47": [9.71, 9.16, 8.56], "O48": [5.12, 10.07, 6.33], "O49": [7.03, 6.0, 4.34], "O50": [5.39, 2.39, 2.24], "O51": [5.5, 8.72, 2.36], "O52": [8.98, 8.91, 3.73], "O53": [2.1, 6.56, 4.51], "O54": [1.24, 0.91, 9.28], "O55": [1.8, 3.81, 10.6], "O56": [6.08, 3.57, 4.6], "O57": [1.96, 5.85, 1.54], "O58": [8.75, 4.0, 5.64], "O59": [3.99, 3.88, 0.65], "O60": [2.33, 10.07, 0.54], "O61": [8.89, 0.64, 4.27], "O62": [9.52, 5.29, 1.0], "O63": [4.83, 7.33, 7.3], "O64": [8.72, 0.54, 9.47], "O65": [9.81, 9.76, 0.74], "O66": [3.24, 9.4, 4.8], "O67": [7.5, 0.5, 1.72], "O68": [6.82, 5.84, 10.0], "O69": [4.52, 6.76, 4.11], "O70": [0.61, 4.18, 2.72], "O71": [6.48, 0.24, 8.48], "O72": [6.27, 4.9, 6.99], "O73": [6.35, -0.06, 4.04], "O74": [3.4, 4.04, 3.31], "O75": [10.36, 2.04, 7.15], "O76": [5.26, 6.37, 12.15], "O77": [8.5, 10.51, 6.46], "O78": [2.94, 0.8, 7.09], "O79": [3.82, 1.87, 9.85], "O80": [7.62, 7.09, 2.31], "O81": [2.41, 2.12, 2.14], "O82": [4.13, 1.72, 4.85], "O83": [1.13, 10.33, 2.92], "O84": [2.72, 6.01, 7.96], "O85": [10.08, 7.45, 6.29], "O86": [6.79, 4.61, 1.56], "O87": [3.88, 4.59, 5.97], "O88": [6.04, 8.53, 10.32], "O89": [5.19, 0.34, 0.63], "O90": [4.09, 0.24, 2.92], "O91": [7.08, 8.35, 5.21], "O92": [0.41, 2.14, 4.32], "O93": [2.04, 8.68, 7.39], "O94": [2.98, 8.29, 2.2], "O95": [10.09, 1.34, 1.84], "O96": [8.33, 3.04, 3.17], "O97": [6.45, 2.78, 9.97], "O98": [4.09, 10.17, 8.88], "O99": [7.21, 8.49, 7.98], "O100": [10.36, 4.52, 8.72], "O101": [8.67, 7.4, 10.3], "O102": [3.35, 7.56, -0.3], "O103": [0.7, 4.76, 6.04], "O104": [5.34, 2.32, 7.24], "O105": [2.33, 3.29, 8.04], "O106": [1.25, 7.65, 9.76], "O107": [4.68, 4.48, 8.83], "O108": [9.48, 2.62, 10.47], "O109": [10.73, 7.66, 2.03], "In110": [5.37, 5.02, 0.51]}}, "gap_in_hse06_ev": 5.53, "gap_in_r2scan_ev": 4.41, "levels": [{"charges": "+1/0", "above_valence_edge_in_hse06_ev": 0.93, "below_conduction_edge_in_hse06_ev": 4.59, "above_valence_edge_in_r2scan_ev": 0.18, "notes_on_hse06": ["Here a carrier lies mainly on the film's atoms beyond the defect's first neighbours at charge +1, in a trap that the film has anyway or that the defect made."]}, {"charges": "0/−1", "above_valence_edge_in_hse06_ev": 5.33, "below_conduction_edge_in_hse06_ev": 0.19, "above_valence_edge_in_r2scan_ev": 4.36}, {"charges": "−1/−2", "above_valence_edge_in_hse06_ev": 3.5, "below_conduction_edge_in_hse06_ev": 2.03, "above_valence_edge_in_r2scan_ev": 2.67}, {"charges": "0/−2", "above_valence_edge_in_hse06_ev": 4.42, "below_conduction_edge_in_hse06_ev": 1.11, "above_valence_edge_in_r2scan_ev": 3.51}], "vertical_levels": [{"from_charge": "−1", "to_charge": "0", "above_valence_edge_in_hse06_ev": 1.94, "below_conduction_edge_in_hse06_ev": 3.58}, {"from_charge": "−1", "to_charge": "−2", "above_valence_edge_in_hse06_ev": 5.29, "below_conduction_edge_in_hse06_ev": 0.24}, {"from_charge": "−2", "to_charge": "−1", "above_valence_edge_in_hse06_ev": 2.11, "below_conduction_edge_in_hse06_ev": 3.41}], "u_by_charge_in_hse06_ev": {"−1": -1.83}, "states_in_hse06": [{"charge": "+1", "unpaired_electrons": 1, "carriers": "some trapped elsewhere in the film", "lowest_of_the_charges_tried_at_fermi_levels": "below 0.93 eV", "formation_energy_in_r2scan_ev": 3.92, "correction_included_in_hse06_ev": 0.37, "bonds_of_the_added_In": "O at 2.02, O at 2.04, O at 2.06, O at 2.15, O at 2.28 Å", "atoms_with_most_spin": [{"atom": "O80", "spin": 0.84, "from_the_added_atom_angstrom": 3.7, "bonds": "Al at 1.84, Al at 1.87 Å"}], "other_minima": [{"uncorrected_energy_over_this_in_hse06_ev": 0.59, "unpaired_electrons": 1, "carriers": "on or beside the defect"}], "unpaired_electrons_tried_in_either_method": [1], "starts": {"HSE06": 3, "r²SCAN": 9}, "largest_force_ev_per_angstrom": 0.015, "relaxed_positions_of_atoms_that_moved_over_0.15_angstrom": {"Al4": [3.24, 3.4, 9.56], "Al19": [8.56, 7.39, 4.62], "Al21": [6.05, 7.05, 3.14], "Al26": [2.91, 7.69, 8.64], "Al27": [7.97, 5.92, 0.75], "Al28": [5.94, 8.53, 6.75], "Al40": [7.26, 7.57, 9.5], "O49": [7.21, 6.17, 4.39], "O51": [5.64, 8.73, 2.45], "O56": [6.07, 3.71, 4.52], "O59": [3.82, 3.58, 0.63], "O63": [4.75, 7.38, 7.42], "O68": [7.07, 5.86, 9.85], "O69": [4.61, 6.8, 4.24], "O76": [5.31, 6.41, 12.35], "O79": [3.9, 1.7, 9.61], "O80": [7.68, 6.97, 2.23], "O85": [9.92, 7.52, 6.03], "O86": [6.95, 4.62, 1.55], "O91": [7.13, 8.42, 5.41], "O93": [1.98, 8.56, 7.26], "O98": [4.03, 9.95, 8.86], "O101": [8.76, 7.47, 10.41], "O102": [3.47, 7.46, -0.25], "O106": [1.4, 7.78, 9.73], "In110": [5.23, 5.02, 0.32]}}, {"charge": "0", "unpaired_electrons": 0, "lowest_of_the_charges_tried_at_fermi_levels": "above 0.93 eV and below 4.42 eV", "formation_energy_in_r2scan_ev": 4.1, "bonds_of_the_added_In": "O at 2.01, O at 2.03, O at 2.04, O at 2.12, O at 2.29 Å", "unpaired_electrons_tried_in_either_method": [0], "starts": {"HSE06": 1, "r²SCAN": 9}, "largest_force_ev_per_angstrom": 0.02, "relaxed_positions_of_atoms_that_moved_over_0.15_angstrom": {"Al4": [3.2, 3.43, 9.58], "Al40": [7.27, 7.57, 9.47], "O59": [3.79, 3.63, 0.65], "O68": [7.08, 5.89, 9.9], "O79": [3.86, 1.75, 9.69], "O101": [8.75, 7.51, 10.4], "In110": [5.26, 4.99, 0.31]}}, {"charge": "−1", "unpaired_electrons": 1, "carriers": "on or beside the defect", "formation_energy_in_r2scan_ev": 8.46, "correction_included_in_hse06_ev": 0.05, "bonds_of_the_added_In": "O at 2.05, O at 2.11, O at 2.12, Al at 2.71 Å", "atoms_with_most_spin": [{"atom": "In110", "spin": 0.33}, {"atom": "Al34", "spin": 0.2, "from_the_added_atom_angstrom": 2.7, "bonds": "O at 1.80, O at 1.81, O at 1.83, O at 1.93, In at 2.71 Å"}, {"atom": "O102", "spin": 0.11, "from_the_added_atom_angstrom": 2.8, "bonds": "Al at 1.81, Al at 1.83, Al at 1.92 Å"}], "other_minima": [{"uncorrected_energy_over_this_in_hse06_ev": 0.07, "unpaired_electrons": 1}], "unpaired_electrons_tried_in_either_method": [1], "starts": {"HSE06": 2, "r²SCAN": 14}, "largest_force_ev_per_angstrom": 0.022, "relaxed_positions_of_atoms_that_moved_over_0.15_angstrom": {"Al3": [2.17, 3.93, 1.72], "Al7": [3.55, 7.83, 3.98], "Al10": [7.96, 2.02, 9.51], "Al13": [0.69, 6.27, 5.06], "Al14": [3.58, 5.28, 4.26], "Al16": [7.17, 4.69, 5.63], "Al19": [8.56, 7.29, 4.23], "Al21": [6.14, 7.27, 3.69], "Al26": [2.96, 7.64, 8.59], "Al27": [7.83, 6.14, 1.04], "Al28": [5.81, 8.35, 6.52], "Al34": [4.6, 8.06, 1.07], "Al35": [2.73, 10.02, 2.34], "Al36": [9.46, 3.55, 7.33], "O44": [9.9, 6.02, 3.97], "O47": [9.71, 9.04, 8.47], "O49": [7.25, 6.08, 4.7], "O53": [2.35, 6.58, 4.5], "O55": [1.66, 3.73, 10.55], "O59": [3.78, 3.74, 0.68], "O60": [2.46, 10.01, 0.65], "O63": [4.69, 7.35, 7.66], "O66": [3.14, 9.54, 4.61], "O68": [6.91, 5.94, 10.08], "O69": [4.94, 7.72, 5.06], "O74": [3.26, 3.9, 3.31], "O76": [4.9, 6.28, 13.81], "O80": [7.64, 7.12, 2.57], "O85": [10.15, 7.51, 6.04], "O86": [6.73, 4.81, 1.76], "O91": [7.23, 8.41, 5.21], "O101": [8.69, 7.53, 10.42], "O106": [1.4, 7.75, 9.71], "In110": [4.98, 5.4, 0.72]}}, {"charge": "−2", "unpaired_electrons": 0, "carriers": "on or beside the defect", "lowest_of_the_charges_tried_at_fermi_levels": "above 4.42 eV", "formation_energy_in_r2scan_ev": 11.13, "correction_included_in_hse06_ev": 0.45, "bonds_of_the_added_In": "O at 2.10, O at 2.17, O at 2.34, Al at 2.52 Å", "unpaired_electrons_tried_in_either_method": [0, 2], "starts": {"HSE06": 1, "r²SCAN": 30}, "largest_force_ev_per_angstrom": 0.048, "relaxed_positions_of_atoms_that_moved_over_0.15_angstrom": {"Al7": [3.57, 7.83, 3.97], "Al13": [0.7, 6.29, 5.11], "Al14": [3.61, 5.27, 4.28], "Al19": [8.63, 7.36, 4.37], "Al21": [6.19, 7.33, 3.75], "Al26": [2.92, 7.69, 8.59], "Al27": [7.98, 6.19, 1.26], "Al28": [5.79, 8.4, 6.53], "Al35": [2.74, 10.01, 2.33], "Al43": [6.38, 4.09, 8.59], "O44": [9.95, 6.05, 4.01], "O47": [9.62, 8.99, 8.51], "O49": [7.32, 6.13, 4.75], "O52": [9.14, 9.02, 3.79], "O53": [2.36, 6.57, 4.54], "O59": [3.85, 3.73, 0.66], "O61": [8.83, 0.78, 4.31], "O63": [4.66, 7.37, 7.62], "O66": [3.12, 9.55, 4.62], "O68": [6.83, 5.65, 9.45], "O69": [4.96, 7.86, 5.05], "O74": [3.31, 3.92, 3.27], "O76": [4.96, 6.3, 13.94], "O80": [7.73, 7.19, 2.67], "O85": [10.09, 7.54, 6.02], "O86": [6.85, 4.84, 1.66], "O91": [7.26, 8.44, 5.22], "O101": [8.55, 7.35, 10.43], "O102": [3.36, 7.72, -0.3], "In110": [5.03, 5.46, 0.65]}}]}